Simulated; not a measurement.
{"formula": "NiGeAs4", "space_group": "P2_1/c", "property": "optical response and colour of a metal", "method": {"name": "r²SCAN", "program": "dft", "known_error": "In our tests on 21 metals, its reflectance near 633 nm missed the measured one by 4 percentage points in the median, but by 19 to 28 in copper, TiN and AuAl₂, and in an earlier test by 38 in VN."}, "notes": ["The spectrum is that of independent particles, without local fields or spin–orbit coupling. The free electrons' damping isn't calculated, but taken as 0.1 eV. The transitions between bands are smeared by 0.1 eV, and their lifetimes, which would smooth peaks and dips, are left out.", "A reflectance is a flat surface's at normal incidence, and the colour is that of its mirror reflection in daylight. They and ε are means over polarisations. The film is free-standing and has that mean ε, and the sunlight is AM1.5G. The sphere is far smaller than the wavelength, and a value for a range is a mean over photon energy.", "The lowest plasmon is taken as the first energy at which ε₁ rises through zero with an ε₂ under 2, or under 5 if that zero is sharp. The strongest peak of energy loss can lie far higher. Over 8 eV ε₁ often grazes zero, so the plasmon can be many eV wide, and another zero could have counted. Its energy hasn't been tested against measurement."], "values": {"unscreened_plasma_energy_of_free_electrons_eV": 2.89, "least_unscreened_plasma_energy_over_polarisations_eV": 2.43, "polarisation_of_plasmon_and_onset": "in the direction in which the crystal conducts best", "lowest_plasmon_eV": 19.31, "interband_onset_eV": null, "reflectance_percent": {"450 nm": 59, "550 nm": 58, "633 nm": 57, "650 nm": 56}, "permittivity_at_633_nm": {"ε1": 9.4, "ε2": 31}, "interband_ε2": {"0.5 eV": 34, "0.75 eV": 46, "1 eV": 40, "1.25 eV": 36, "1.5 eV": 35, "2 eV": 31, "3 eV": 22, "5 eV": 8.1}, "colour_CIELAB": {"L*": 81, "a*": -1, "b*": -1, "C*": 1}, "sunlight_absorbed_by_an_opaque_piece_percent": 41, "daylight_through_a_10_nm_film_percent": 13, "width_of_hyperbolic_range_eV": 0.0, "absorption_of_a_small_sphere_in_water_um2_per_um3": {"400 to 700 nm": 9.3, "700 to 1350 nm": 3.4}, "mean_interband_ε2_from_800_to_2500_nm": 39}, "structure": {"cell": {"a": 6.013, "b": 5.994, "c": 5.993, "beta": 90.19}, "sites": [["Ni", "2a", 0, 0, 0], ["Ge", "2d", 0.5, 0, 0.5], ["As", "4e", 0.0981, 0.1286, 0.3738], ["As", "4e", 0.3644, 0.6044, 0.3955]], "relaxed_in": "r²SCAN", "starting_structure": "a calculated one from the Alexandria database"}, "ground_state": {"method": "r²SCAN", "program": "dft", "energy_above_hull_meV_per_atom": 97, "magnetic_order": "none"}, "notes_on_the_results": {"notes": ["The free electrons' plasma energy is 2.89 eV (3.3 at 15° from c, 2.8 along b and 2.4 at 15° from a). The plasmon is given for light polarised in the direction in which the crystal conducts best. That polarisation's ε₁ first rises through zero at 0.50 eV, but with an ε₂ of 49 that is too damped to count as a plasmon. The lowest zero that is sharp, or has little loss, is the plasmon at 19.31 eV.", "Up to 8 eV, the mean ε₂ of the transitions between bands has a local peak of 46 at 0.8 eV. For light polarised in the direction in which the crystal conducts best, the ε₂ of the transitions between bands is already over 1 at 0.3 eV, the lowest energy that is looked at, so no onset is given. A clear window, in which it stays under 1 just above the plasmon, is looked for only where the plasmon lies under 5 eV.", "At 633 nm, depending on the polarisation, the reflectance runs from 54 to 60%, a contrast of 6 points.", "The absorption of a small sphere of it in water has no strong, clear peak between 0.5 and 5 eV, but rises to 66 μm² per μm³ by 5 eV. The sphere's plasmon needs ε₁ near −3.5 and a small ε₂.", "From 2.25 eV to 2.80 eV, ε₁ is negative for one polarisation and positive for another, and that is the widest of several such stretches. But to count as hyperbolic it has to be larger in size than ε₂ in both, and no such range is 0.05 eV wide. Within that stretch it comes nearest at 2.56 eV, where ε is −4.1 + 28i at 30° from c and 3.5 + 26i at 30° from a."]}, "run_times": {"this_property": ["r²SCAN single point with independent-particle optics (12 atoms, 250 k-points, 168 bands, k·p interpolation between the k-points): 2.0 min on 16 vCPUs (Intel Xeon)."]}}